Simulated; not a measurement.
{"formula": "Y2Cu2O2TeSe", "space_group": "P4mm", "property": "Seebeck coefficient against doping and temperature", "of": {"carriers": "holes"}, "method": {"name": "Boltzmann equation at a constant relaxation time, on HSE06's bands with spin–orbit coupling, as our own script fitted them to its levels and r²SCAN's", "program": "The DFT code and BoltzTraP2 26.3.1", "known_error": "In our only tests with gaps over 1 eV in r²SCAN, on three oxides and TiCoSb, whose gaps reach 2.2 eV, it fell short of all 14 measured coefficients, typically by a third. Our checks add no k-points between the lines that a note describes, so a value can occasionally be off by several times what they show, above all where many bands cross near an edge, as in a supercell."}, "notes": ["Each mass is that of one parabolic band with as many holes and the same conductivity or Seebeck coefficient.", "While one sign of carrier conducts, the coefficient depends on how the relaxation time changes with energy, and not on its length. The second set of values has scattering in proportion to the density of states, which in doped crystals missed measurements by more, nearly always falling short, and sometimes had the wrong sign.", "The highest power factor is sought among the dopings of 10¹⁷ to 10²¹ per cm³ that give the coefficient the carriers' own sign, and leave the Fermi level within 0.5 eV of the gap.", "Doping only moves the Fermi level in the static crystal's bands, which is crude at 10²¹ per cm³. Phonon drag and polarons are left out, and whether the crystal can be so doped or so heated isn't calculated.", "The remaining notes are on the crystal's structure and ground state.", "r²SCAN puts Cu's and Ag's filled d levels too high, so such a compound's gap is typically 0.6 to 1.1 eV too narrow, and can close.", "With spin–orbit coupling a gap in r²SCAN is usually too narrow, so it needn't be nearer the real one than the gap without."], "caution": "Some of these results are doubtful; see the notes after them.", "structure": {"cell": {"a": 3.929, "c": 9.057}, "sites": [["Y", "1a", 0, 0, 0], ["Y", "1b", 0.5, 0.5, 0.241], ["Cu", "2c", 0.5, 0, 0.6492], ["O", "2c", 0.5, 0, 0.1207], ["Te", "1a", 0, 0, 0.4505], ["Se", "1b", 0.5, 0.5, 0.8176]], "relaxed_in": "r²SCAN", "starting_structure": "a calculated one from the Open Quantum Materials Database"}, "values": {"net_doping_per_cm3": [1e+18, 1e+19, 1e+20, 1e+21], "seebeck_coefficient_microvolt_per_K": {"300 K": [457, 270, 153, 96], "600 K": [656, 460, 285, 135], "900 K": [732, 535, 342, 158]}, "seebeck_coefficient_with_scattering_by_density_of_states_microvolt_per_K": {"300 K": [366, 177, 37, 61], "600 K": [499, 304, 136, 101], "900 K": [605, 409, 228, 131]}, "seebeck_coefficient_by_axis_microvolt_per_K": {"a": {"300 K": [458, 272, 155, 98], "600 K": [659, 464, 288, 137], "900 K": [735, 537, 344, 159]}, "c": {"300 K": [433, 244, 122, 21], "600 K": [580, 385, 208, 43], "900 K": [643, 445, 252, 65]}}, "conductivity_over_relaxation_time_1e18_per_ohm_m_s": {"300 K": [0.053, 0.52, 4.4, 41], "600 K": [0.044, 0.44, 4.2, 39], "900 K": [0.04, 0.4, 4.0, 38]}, "conductivity_over_relaxation_time_by_axis_1e18_per_ohm_m_s": {"a": {"300 K": [0.075, 0.73, 6.3, 60], "600 K": [0.063, 0.63, 6.1, 58], "900 K": [0.059, 0.59, 5.8, 56]}, "c": {"300 K": [0.0098, 0.093, 0.65, 3.4], "600 K": [0.0055, 0.054, 0.46, 2.4], "900 K": [0.0034, 0.034, 0.31, 1.8]}}, "undoped_seebeck_coefficient_microvolt_per_K": {"900 K": -172}, "undoped_seebeck_coefficient_with_scattering_by_density_of_states_microvolt_per_K": {"900 K": -891}, "undoped_seebeck_coefficient_by_axis_microvolt_per_K": {"a": {"900 K": -65}, "c": {"900 K": -960}}, "undoped_conductivity_over_relaxation_time_1e18_per_ohm_m_s": {"900 K": 5.3e-05}, "undoped_conductivity_over_relaxation_time_by_axis_1e18_per_ohm_m_s": {"a": {"900 K": 7e-05}, "c": {"900 K": 1.9e-05}}, "undoped_carriers_of_each_sign_per_cm3": {"900 K": 520000000000000.0}, "fermi_level_below_the_valence_band_top_eV": {"300 K": [-0.07, 0.0, 0.09, 0.22], "600 K": [-0.22, -0.1, 0.03, 0.2], "900 K": [-0.41, -0.23, -0.04, 0.18]}, "conductivity_mass_in_electron_masses": {"300 K": [0.53, 0.55, 0.64, 0.69], "600 K": [0.64, 0.65, 0.67, 0.71], "900 K": [0.7, 0.7, 0.71, 0.75]}, "seebeck_mass_in_electron_masses": {"300 K": [0.75, 0.8, 1.4, 3.4], "600 K": [1.8, 1.8, 2.1, 2.6], "900 K": [2.1, 2.1, 2.2, 2.2]}, "highest_power_factor_over_relaxation_time_1e10_W_per_m_K2_s": {"300 K": 38, "600 K": 73, "900 K": 95}, "doping_at_that_power_factor_per_cm3": {"300 K": 9e+20, "600 K": 8e+20, "900 K": 9e+20}, "seebeck_coefficient_at_that_power_factor_microvolt_per_K": {"300 K": 104, "600 K": 149, "900 K": 171}, "gap_of_these_bands_eV": 1.86}, "ground_state": {"method": "r²SCAN", "program": "dft", "energy_above_hull_meV_per_atom": 67, "magnetic_order": "none"}, "notes_on_the_results": {"notes": ["The bands are r²SCAN's, corrected by a fit to HSE06's own levels at 40 k-points. Near the edges the fit misses a point that is left out of it by about 5 meV, on average.", "The bands have a gap of 1.86 eV, against a gap of 1.43 eV in r²SCAN with spin–orbit coupling.", "Within 0.3 eV of their top, the valence bands have maxima at Γ (one valley) and at R (2 valleys, in one spin–orbit branch, 0.21 eV lower). Valleys with a barrier of under 15 meV between them count as one. Where the coupling parts the spins, a valley that is named for a point may lie beside it. Where two bands cross, the interpolation can make the crossing look like a valley.", "The sums count the calculated bands' states within 1.2 eV of the band edges, with BoltzTraP2's limit on the Fermi function's argument (fd._FD_XMAX) set to 60. For the second set, our script finds the mean squared velocity at each energy in bins of 0.005 meV, on up to eight randomly shifted k-meshes.", "BoltzTraP2 interpolated the bands from 900 k-points that symmetry leaves distinct, and misses further points near the edges by about 1 meV. The crystal's lattice planes lie up to 9.1 Å apart, so each k-point near a band edge was put on a line of 16 across the zone, at right angles to those planes. As a check, the sums were repeated with lines of half as many, and with a Fourier series that is smoother from one line to the next, each time with other random shifts. That changes the given tables of Seebeck coefficients and conductivities by 1% or less, with a coefficient's size taken as at least 86 μV/K and at most 500.", "The undoped values hang on the gap, and the coefficient above all on the assumption that electrons and holes have the same relaxation time. At 900 K they hold only for a perfect crystal, since a real one's defects can outnumber so few carriers. At 300 and 600 K so few carriers cross the gap that they aren't given.", "The values without an axis are for grains of all orientations side by side. It can conduct under 5% as well along c as it does at best, so the coefficient there is of little use."]}, "run_times": {"this_property": ["r²SCAN+SOC single point with band energies, 5 runs (8 atoms, 64 k-points): from 16 s (bands at 71 k-points) to 31 s (bands at 82 k-points) on 16 vCPUs (Intel Xeon), summing to 2.1 min.", "r²SCAN+SOC single point with band energies, 2 runs (8 atoms, 64 k-points): 24 s (bands at 4 k-points) and 28 s (bands at 10 k-points) on 4 vCPUs (Intel Xeon).", "Gaussian-process model of a hybrid's correction to the bands, 3 runs: 2 s each on 4 vCPUs (Intel Xeon), summing to 6 s.", "HSE06+SOC single point with band energies, 2 runs (8 atoms, 36 k-points, light settings): 52 s (bands at 12 k-points) and 2.6 min (bands at 18 k-points) on 16 vCPUs.", "r²SCAN+SOC single point with band energies, 4 runs (8 atoms, 64 k-points, bands at 139 k-points): 55 to 79 s each on 16 vCPUs (Intel Xeon), summing to 4.5 min.", "BoltzTraP2, band interpolation and Boltzmann transport, 3 runs (8 atoms, 14 bands): from 20 s (473 irreducible k-points) to 23 s (900 irreducible k-points) on 4 vCPUs (AMD EPYC), summing to 66 s.", "BoltzTraP2, band interpolation and search for valleys (8 atoms, 14 bands, 350 irreducible k-points): 3 s on 4 vCPUs (AMD EPYC).", "Together these used 2.8 vCPU-hours."]}}